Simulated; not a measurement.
{"formula": "SrPd4BiAs2", "space_group": "P4/mmm", "property": "optical response and colour of a metal", "method": {"name": "r²SCAN", "program": "dft", "known_error": "In our tests on 21 metals, its reflectance near 633 nm missed the measured one by 4 percentage points in the median, but by 19 to 28 in copper, TiN and AuAl₂, and in an earlier test by 38 in VN."}, "notes": ["The spectrum is that of independent particles, without local fields or spin–orbit coupling. The free electrons' damping isn't calculated, but taken as 0.1 eV. The transitions between bands are smeared by 0.1 eV, and their lifetimes, which would smooth peaks and dips, are left out.", "A reflectance is a flat surface's at normal incidence, and the colour is that of its mirror reflection in daylight. They and ε are means over polarisations. The film is free-standing and has that mean ε, and the sunlight is AM1.5G. The sphere is far smaller than the wavelength, and a value for a range is a mean over photon energy. The dip is the lowest clear local minimum from 390 to 750 nm, and its place is only rough.", "The lowest plasmon is taken as the first energy at which ε₁ rises through zero with an ε₂ under 2, or under 5 if that zero is sharp. The strongest peak of energy loss can lie far higher. Over 8 eV ε₁ often grazes zero, so the plasmon can be many eV wide, and another zero could have counted. Its energy hasn't been tested against measurement."], "structure": {"cell": {"a": 4.474, "c": 8.172}, "sites": [["Sr", "1a", 0, 0, 0], ["Pd", "4i", 0, 0.5, 0.298], ["Bi", "1b", 0, 0, 0.5], ["As", "2h", 0.5, 0.5, 0.1563]], "relaxed_in": "r²SCAN", "starting_structure": "a calculated one from the Alexandria database"}, "values": {"unscreened_plasma_energy_of_free_electrons_eV": 4.6, "least_unscreened_plasma_energy_over_polarisations_eV": 4.16, "polarisation_of_plasmon_and_onset": "across c", "lowest_plasmon_eV": 13.1, "interband_onset_eV": null, "reflectance_percent": {"450 nm": 42, "550 nm": 40, "633 nm": 47, "650 nm": 48}, "permittivity_at_633_nm": {"ε1": -1.7, "ε2": 11}, "dip_in_reflectance": {"wavelength_nm": 550, "reflectance_percent": 40}, "interband_ε2": {"0.5 eV": 52, "0.75 eV": 28, "1 eV": 23, "1.25 eV": 16, "1.5 eV": 13, "2 eV": 10, "3 eV": 9.1, "5 eV": 7.1}, "plasmonic_quality_−ε1/ε2_at_633_nm": 0.16, "colour_CIELAB": {"L*": 71, "a*": 3, "b*": 0, "C*": 3}, "sunlight_absorbed_by_an_opaque_piece_percent": 44, "daylight_through_a_10_nm_film_percent": 40, "width_of_hyperbolic_range_eV": 0.0, "absorption_of_a_small_sphere_in_water_um2_per_um3": {"400 to 700 nm": 23, "700 to 1350 nm": 8.7}, "mean_interband_ε2_from_800_to_2500_nm": 24}, "ground_state": {"method": "r²SCAN", "program": "dft", "energy_above_hull_meV_per_atom": 90, "magnetic_order": "none"}, "notes_on_the_results": {"notes": ["The free electrons' plasma energy is 4.60 eV (4.8 across c and 4.2 along c). The plasmon is given for light polarised across c, where the crystal conducts best. That polarisation's ε₁ first rises through zero at 2.07 eV, but with an ε₂ of 9.4 that is too damped to count as a plasmon. The lowest zero that is sharp, or has little loss, is the plasmon at 13.10 eV.", "For light polarised across c, the ε₂ of the transitions between bands is already over 1 at 0.3 eV, the lowest energy that is looked at, so no onset is given. A clear window, in which it stays under 1 just above the plasmon, is looked for only where the plasmon lies under 5 eV.", "At 633 nm, depending on the polarisation, it reflects 44% across c and 53% along c, a contrast of 9 points.", "The absorption of a small sphere of it in water has no strong, clear peak between 0.5 and 5 eV, but rises to 53 μm² per μm³ by 5 eV. The sphere's plasmon needs ε₁ near −3.5 and a small ε₂.", "From 2.07 eV to 3.23 eV, ε₁ is negative for one polarisation and positive for another, and that is the widest of several such stretches. But to count as hyperbolic it has to be larger in size than ε₂ in both, and no such range is 0.05 eV wide. Within that stretch it comes nearest at 2.80 eV, where ε is 3.7 + 9.9i across c and −3.6 + 6.4i along c."]}, "run_times": {"this_property": ["r²SCAN single point with independent-particle optics (8 atoms, 384 k-points, 192-point k-mesh for the optics, 139 bands, k·p interpolation between the k-points): 84 s on 4 vCPUs (Intel Xeon)."]}}